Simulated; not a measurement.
{"formula": "ScIr2", "space_group": "Fd-3m", "property": "electric field gradients and quadrupole couplings", "method": {"name": "r²SCAN", "program": "dft", "known_error": "These runs use's own PAW data, which differ from the ground state's."}, "notes": ["The gradients are for atoms at rest. Vzz is the tensor's principal value of largest size. A coupling is the size of eQVzz/h, for the isotope's tabulated quadrupole moment Q (Stone, IAEA, INDC(NDS)-0833, 2021).", "Spin–orbit coupling is left out, which can move the gradients at and beside Ir. In our tests it moved some heavy elements' by next to nothing, and Bi's in Bi₂Se₃ by over half.", "The remaining notes are on the crystal's structure and ground state.", "A real form can lie above another if it is made at high pressure or temperature. DFT can also misrank two forms, as r²SCAN puts rutile above anatase, and hcp Co above bcc."], "caution": "The crystal's structure or ground state is in some doubt; see the notes after the results.", "structure": {"origin_choice": 2, "cell": {"a": 7.359}, "sites": [["Sc", "8a", 0.125, 0.125, 0.125], ["Ir", "16d", 0.5, 0.5, 0.5]], "relaxed_in": "r²SCAN", "starting_structure": "a measured one from the Crystallography Open Database"}, "values": {"sites": {"Sc": {"Vzz_1e21_V_per_m2": 0.0}, "Ir": {"Vzz_1e21_V_per_m2": -22.6, "asymmetry": 0.0, "Vzz_axis": "along ⟨111⟩", "isotope": "191Ir", "quadrupole_coupling_size_MHz": 446, "highest_NQR_line_MHz": 223}}}, "ground_state": {"method": "r²SCAN", "program": "dft", "energy_above_hull_meV_per_atom": 37, "magnetic_order": "none"}, "notes_on_the_results": {"notes": ["Among the atoms of Ir, Vzz lies along 4 different directions.", "By Löwdin's projections in the DFT code, Ir's d orbitals hold 8.00 electrons, and dxy + dx²−y² − (dxz + dyz)/2 − dz² is +0.25, with z along the axis of Vzz. These counts move charge from anions to cations, so they compare only between sites with like neighbours, and to about 0.03 electron. A positive imbalance makes Vzz more positive, but uneven p orbitals, which aren't counted, often outweigh it.", "The gradient at Ir is less sure than the known error says.", "The remaining notes are on the crystal's structure and ground state.", "The crystal lies 37 meV per atom above another structure of this formula, one from OQMD in space group P6_3/mmc."]}, "run_times": {"this_property": ["r²SCAN single point with electric field gradients (6 atoms, 16×16×16 k-mesh): 23 s on 4 vCPUs (Intel Xeon).", "r²SCAN single point with electric field gradients on a coarser k-mesh as a check (6 atoms, 12×12×12 k-mesh): 10 s on 4 vCPUs (Intel Xeon).", "r²SCAN single point (6 atoms, 1,024 k-points): 7 s on 4 vCPUs (AMD EPYC).", "Together these used 2.7 vCPU-minutes."]}}